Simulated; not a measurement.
{"formula": "LaYS2", "space_group": "R3m", "property": "electric field gradients and quadrupole couplings", "method": {"name": "r²SCAN", "program": "dft", "known_error": "In our tests on 74 crystals, 83 quadrupole couplings of various elements lay typically 10% from the measured ones, and within 25% four times in five, though small ones can be far off."}, "notes": ["The gradients are for atoms at rest. Vzz is the tensor's principal value of largest size. A coupling is the size of eQVzz/h, for the isotope's tabulated quadrupole moment Q (Stone, IAEA, INDC(NDS)-0833, 2021). A site's number counts its element's sites in the structure's order."], "caution": "Some of these results are doubtful; see the notes after them.", "values": {"sites": {"La": {"Vzz_1e21_V_per_m2": -3.5, "asymmetry": 0.0, "Vzz_axis": "along c", "isotope": "139La", "quadrupole_coupling_size_MHz": 17.5, "highest_NQR_line_MHz": 3.74}, "Y": {"Vzz_1e21_V_per_m2": -0.66, "asymmetry": 0.0}, "S1": {"Vzz_1e21_V_per_m2": -0.1, "asymmetry": 0.0, "isotope": "33S", "quadrupole_coupling_size_MHz": 0.171, "highest_NQR_line_MHz": 0.086}, "S2": {"Vzz_1e21_V_per_m2": 0.19, "asymmetry": 0.0, "isotope": "33S", "quadrupole_coupling_size_MHz": 0.315, "highest_NQR_line_MHz": 0.158}}}, "structure": {"cell": {"a": 3.953, "c": 20.988}, "sites": [["La", "3a", 0, 0, 0], ["Y", "3a", 0, 0, 0.1773], ["S", "3a", 0, 0, 0.5805], ["S", "3a", 0, 0, 0.7632]], "relaxed_in": "r²SCAN", "starting_structure": "a calculated one from the Alexandria database"}, "ground_state": {"method": "r²SCAN", "program": "dft", "energy_above_hull_meV_per_atom": 58, "magnetic_order": "none"}, "notes_on_the_results": {"notes": ["At Y, S1 and S2, a coarser mesh of k-points may change the gradient by up to a quarter, or by 0.04 × 10²¹ V/m² where it is small.", "The remaining notes are on the crystal's structure and ground state.", "The crystal lies 58 meV per atom above another structure of this formula, one built by analogy with a form of LaTmS₂, in space group R-3m."]}, "run_times": {"this_property": ["r²SCAN single point with electric field gradients, 2 runs (4 atoms): 15 s (4,624 k-points) and 29 s (10,976 k-points) on 16 vCPUs (Intel Xeon)."]}}